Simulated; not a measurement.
{"formula": "Zr2CoPdCu2In2", "space_group": "P-4m2", "property": "plasma frequency and Fermi velocity", "method": {"name": "r²SCAN", "program": "The DFT code and BoltzTraP2 26.3.1", "known_error": "In our tests on 28 metals, its plasma frequencies missed the measured ones by 13% in the median and were mostly too high, most of all in the magnets Fe and FeSn, at 1.7 and 2.6 times the measured."}, "notes": ["BoltzTraP2 interpolated the bands from 928 irreducible k-points. The sums over the Fermi surface are at 300 K, without spin–orbit coupling, averaged over magnetic domains. The plasma frequency is Drude's, unscreened. All electrons are taken to have one mean free path λ, which isn't calculated. Correlations that make electrons heavier are left out.", "These are the figures of the magnetic order that is given, and can change much with that order.", "The remaining notes are on the crystal's structure and ground state.", "r²SCAN puts the magnetic metals Cr, Fe and Co too low in energy beside many of their compounds, so one that has been made can seem unstable, most of all where that element is among its competing phases.", "r²SCAN can give a metal moments that are too large, or that the real one lacks, and can choose the wrong order."], "structure": {"cell": {"a": 4.533, "c": 6.467}, "sites": [["Zr", "2g", 0, 0.5, 0.2425], ["Co", "1a", 0, 0, 0], ["Pd", "1c", 0.5, 0.5, 0.5], ["Cu", "1b", 0.5, 0.5, 0], ["Cu", "1d", 0, 0, 0.5], ["In", "2g", 0, 0.5, 0.7559]], "relaxed_in": "r²SCAN", "starting_structure": "a calculated one from the Open Quantum Materials Database"}, "values": {"plasma_frequency_eV": 2.5, "rms_fermi_velocity_1e5_m_per_s": 3.46, "resistivity_times_mean_free_path_1e-16_ohm_m2": 31.0, "lowest_plasma_frequency_eV": 2.48, "highest_plasma_frequency_eV": 2.56, "resistivity_times_mean_free_path_along_best_axis_1e-16_ohm_m2": 30.9, "resistivity_times_mean_free_path_along_worst_axis_1e-16_ohm_m2": 31.0}, "ground_state": {"method": "r²SCAN", "program": "dft", "energy_above_hull_meV_per_atom": 9, "magnetic_order": "antiferromagnetic"}, "notes_on_the_results": {"notes": ["The plasma frequency is 2.48 eV in the ab plane and 2.56 along c, with a root mean square of 2.50. On their own k-mesh, these sums have 0.33 states per eV and atom at the Fermi level.", "The resistivity times λ is 31.0 × 10⁻¹⁶ Ω m² in the ab plane and 30.9 along c, with a harmonic mean of 31.0."]}, "run_times": {"this_property": ["r²SCAN single point with band energies, 9 runs (16 atoms, 336 k-points, spin-polarised): from 55 s (bands at 54 k-points) to 2.5 min (bands at 320 k-points) on 16 vCPUs (AMD EPYC), summing to 17 min.", "BoltzTraP2, band interpolation and Boltzmann transport, 4 runs (16 atoms): from 3 s (10 bands, 54 irreducible k-points) to 6 s (12 bands, 928 irreducible k-points) on 4 vCPUs (Intel Xeon), summing to 15 s.", "Together these used 4.6 vCPU-hours."]}}